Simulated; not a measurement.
{"formula": "GeSi", "crystal": "ordered SiGe", "space_group": "F-43m", "property": "how much a point defect lowers the lattice thermal conductivity", "of": {"defect": "Gd on Ge's site", "site": "4a (0, 0, 0)", "charge": -1, "unpaired_electrons": 0, "masses_amu": {"Gd": 157.2, "Ge": 72.6}, "1e20_per_cm3_as_percent_of_the_atoms": 0.21}, "method": {"programs": "VASP 6.6.1, with our own scripts for the relaxations and force constants", "steps": ["The defect's spin and starting structure were taken from a separate search of ours in VASP, among several structures. By that search's energies in r²SCAN, set against HSE06's band edges, this is its stable charge for Fermi levels from 0.39 to 1.09 eV above the valence-band top, in a gap of 1.09 eV.", "The aim was to relax it in r²SCAN in supercells of 64 and 216 sites, and in HSE06 and PBEsol in 64, in a uniform background charge, and to take its force constants from moving the nearby atoms by ±0.02 Å, for its scattering of phonons. The runs have a cutoff of 420 eV and one k-point, away from Γ, but for r²SCAN's relaxation in the small supercell, which has 4 symmetric ones."], "sites_in_the_supercells": {"small": 64, "large": 216}}, "no_result": "Its force constants in r²SCAN, in the small supercell, leave one distortion unstable, but relaxing along that gained under 1 meV. So either its well is too flat for these force constants to resolve, or the single k-point has softened it, and no harmonic scattering rates can be given.", "structure": {"host": {"cell_in_Å": {"r²SCAN": {"a": 5.553}, "HSE06": {"a": 5.546}, "PBEsol": {"a": 5.56}}, "sites_in_r²SCAN": [["Ge", "4a", 0.0, 0.0, 0.0], ["Si", "4c", 0.25, 0.25, 0.25]], "starting_structure": "a calculated one from the Materials Project"}}, "notes": ["VASP prints its BRMIX warning once in a charged cell's first, rough run, since that starts from neutral atoms' density. That one is harmless."], "run_times": ["r²SCAN relaxation in VASP, 3 runs (64 atoms): 335 to 603 s each on 32 vCPUs (AMD EPYC).", "r²SCAN relaxation in VASP, 3 runs (64 atoms): 47 to 71 s each on 16 vCPUs (AMD EPYC, Intel Xeon).", "r²SCAN force constants in VASP, 3 runs (64 atoms): 1,477 to 2,370 s each on 16 vCPUs (AMD EPYC, Intel Xeon).", "the change in the force constants, and the supercell's stability, 2 runs: 2 s each on 4 vCPUs (AMD EPYC)."]}